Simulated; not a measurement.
{"formula": "ScSi2", "space_group": "C2/m", "property": "relaxed structure and formation energy", "method": {"name": "r²SCAN", "program": "dft", "known_error": "On alloys and other crystals with few anions or none in our tests, it missed measured formation enthalpies by 0.05 eV per atom and volumes by 1.5% on average. Its competing phases and elements may have used any of our builds. Put on one zero, their energies agreed within 0.13 meV per atom in nine of ten, but about one magnetic run in fifty ended in another state."}, "notes": ["A learned potential took the relaxation's first steps, and DFT finished it. No distortion of lower symmetry was looked for, except any that an order of spins or orbitals brings, so the crystal may be unstable against one.", "The hull is built from a list of measured and predicted phases of these elements, in the same method. Most of those were relaxed by a learned potential and then loosely by DFT, which in a few left the potential's cell as it was.", "In our tests the cohesive energies of 22 transition metals missed by 0.4 eV per atom on average, and a compound carries its elements' errors in proportion.", "The states at the Fermi level are averaged over about 0.1 eV.", "A label such as Si1 counts that element's sites, in the structure's order.", "The formation energy is relative to hcp Sc (ferromagnetic in r²SCAN, unlike the real metal; the moments lower that metal by about 40 meV per Sc atom) and diamond Si."], "values": {"formation_energy_eV_per_atom": -0.476, "energy_above_hull_meV_per_atom": 103, "cohesive_energy_eV_per_atom": 4.93, "band_gap_eV": 0.0, "states_at_fermi_level_per_eV_per_atom": 0.25, "unenhanced_sommerfeld_coefficient_mJ_per_K2_per_mol_of_atoms": 0.58, "density_g_per_cm3": 3.21, "volume_Å3_per_atom": 17.45, "magnetic_order": "none", "dimensions_of_bonding": 3, "is_polar": false, "nearest_neighbours_Å": {"Si–Si": 2.29, "Sc–Si": 2.77}, "neighbours": {"Sc": "10 Si at 2.77 to 3.20 Å and 1 Sc at 3.63 Å", "Si1": "3 Si (2 at 2.33 and 1 at 2.40 Å) and 5 Sc at 2.79 to 3.20 Å", "Si2": "3 Si (1 at 2.29 and 2 at 2.33 Å) and 5 Sc (1 at 2.77 and 4 at 2.86 Å)"}, "lowest_mixture_of_other_formulas": [{"formula": "ScSi", "space_group": "Cmcm", "share_of_atoms": 0.667, "formation_energy_eV_per_atom": -0.87, "structure_is_from": "the Materials Project"}, {"formula": "Si", "share_of_atoms": 0.333}], "energy_above_that_mixture_meV_per_atom": 103}, "measured": ["Measured on ScSi2 (P6/mmm): volume 14.97 Å³/atom (diffraction).", "Measured on ScSi2 (P6/mmm): volume 15.02 Å³/atom (diffraction)."], "structure": {"cell": {"a": 9.714, "b": 3.782, "c": 5.874, "beta": 103.99}, "sites": [["Sc", "4i", 0.1701, 0, 0.2128], ["Si", "4i", 0.1075, 0, 0.6525], ["Si", "4i", 0.4436, 0, 0.1503]], "relaxed_in": "r²SCAN", "before_relaxation": {"source": "a calculated one from the Alexandria database", "space_group": "C2/m", "cell": {"a": 9.726, "b": 3.818, "c": 5.821, "beta": 104.98}, "sites": [["Sc", "4i", 0.1711, 0, 0.2127], ["Si", "4i", 0.1104, 0, 0.6535], ["Si", "4i", 0.446, 0, 0.1543]]}}, "notes_on_the_results": {"notes": ["Another structure of this formula, one built by analogy with a form of ScGe₂, in space group Cmcm, lies 29 meV per atom below the crystal. That structure has a formation energy of −0.505 eV per atom and 17.0 Å³ per atom, and is listed with 6 atoms in its primitive cell. On its own mesh of k-points, that structure's gap is zero in r²SCAN.", "No lower state came from starting with parallel spins.", "Its electrons could fill whole bands, but these overlap the next by at least 0.70 eV."]}, "run_times": {"relaxation_and_ground_state": ["The learned potential PET-MAD, first guess at the structure, which DFT may not use (6 atoms): 11 s on 4 vCPUs (AMD EPYC).", "r²SCAN single point, 5 runs (6 atoms): from 9 s (100 k-points, spin-polarised) to 29 s (972 k-points) on 4 vCPUs (AMD EPYC), summing to 84 s.", "r²SCAN relaxation (6 atoms, 400 k-points, 6 steps): 10 s on 16 vCPUs (AMD EPYC).", "r²SCAN single point with band energies (6 atoms, 480 k-points, bands at 596 k-points): 12 s on 16 vCPUs (AMD EPYC).", "Together these used 12 vCPU-minutes."]}}